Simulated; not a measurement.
{"formula": "Sc4PdCu2Al", "space_group": "R-3m", "property": "electric field gradients and quadrupole couplings", "method": {"name": "r²SCAN", "program": "our DFT code", "known_error": "In our tests on 74 crystals, 83 quadrupole couplings of various elements lay typically 10% from the measured ones, and within 25% four times in five, though small ones can be far off."}, "notes": ["The gradients are for atoms at rest. Vzz is the tensor's principal value of largest size. A coupling is the size of eQVzz/h, for the isotope's tabulated quadrupole moment Q (Stone, IAEA, INDC(NDS)-0833, 2021). A site's number counts its element's sites in the structure's order.", "The gradient at Pd is what is left of large parts that cancel. In our repeats of gradients over 0.3 × 10²¹ V/m² that passed our other checks, our DFT code's and VASP's sizes differed by over a quarter at 3 of 36 sites of Pd and 12 of 55 of Pt."], "caution": "Some of these results are doubtful; see the notes after them.", "values": {"sites": {"Sc1": {"Vzz_1e21_V_per_m2": -0.2, "asymmetry": 0.0, "isotope": "45Sc", "quadrupole_coupling_size_MHz": 1.07, "highest_NQR_line_MHz": 0.229}, "Sc2": {"Vzz_1e21_V_per_m2": -0.04}, "Pd": {"Vzz_1e21_V_per_m2": 0.03}, "Cu": {"Vzz_1e21_V_per_m2": 0.74, "asymmetry": 0.0, "Vzz_axis": "along c (towards a neighbouring Sc)", "isotope": "63Cu", "quadrupole_coupling_size_MHz": 3.91, "highest_NQR_line_MHz": 1.96}, "Al": {"Vzz_1e21_V_per_m2": -0.67, "asymmetry": 0.0, "isotope": "27Al", "quadrupole_coupling_size_MHz": 2.37, "highest_NQR_line_MHz": 0.712}}}, "structure": {"cell": {"a": 4.648, "c": 22.915}, "sites": [["Sc", "6c", 0, 0, 0.1209], ["Sc", "6c", 0, 0, 0.3726], ["Pd", "3a", 0, 0, 0], ["Cu", "6c", 0, 0, 0.2409], ["Al", "3b", 0, 0, 0.5]], "relaxed_in": "r²SCAN", "starting_structure": "a calculated one from the Alexandria database"}, "ground_state": {"method": "r²SCAN", "program": "our DFT code", "energy_above_hull_meV_per_atom": 15, "magnetic_order": "none"}, "notes_on_the_results": {"notes": ["By Löwdin's projections, Cu's d orbitals hold 9.69 electrons, and dxy + dx²−y² − (dxz + dyz)/2 − dz² is 0.00, with z along the axis of Vzz. These counts move charge from anions to cations, so they compare only between sites with like neighbours, and to about 0.03 electron. A positive imbalance makes Vzz more positive, but uneven p orbitals, which aren't counted, often outweigh it.", "At Sc1, Sc2, Pd and Al, a coarser mesh of k-points may change the gradient by up to a quarter, or by 0.04 × 10²¹ V/m² where it is small.", "At Sc2 the asymmetry comes out as 0.00, and 45Sc's coupling and highest NQR line as 0.203 and 0.044 MHz. Only Vzz is given as a value, and it shows only that the gradient is near zero, since in a metal so small a one may be mostly the k-mesh's noise.", "At Pd the asymmetry comes out as 0.00, and 105Pd's coupling and highest NQR line as 0.465 and 0.14 MHz. Only Vzz is given as a value, and it shows only that the gradient is near zero, since in a metal so small a one may be mostly the k-mesh's noise."]}, "run_times": {"this_property": ["Our DFT code, r²SCAN single point with electric field gradients (8 atoms, 2,916 k-points): 15 s on 16 vCPUs (AMD EPYC).", "Our DFT code, r²SCAN single point with electric field gradients (8 atoms, 1,372 k-points): 26 s on 4 vCPUs (AMD EPYC).", "Our DFT code, r²SCAN single point (8 atoms, 784 k-points): 23 s on 4 vCPUs (AMD EPYC).", "Together these used 7.3 vCPU-minutes."]}}